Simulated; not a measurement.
{"formula": "AlTi4N3", "space_group": "P6_3/mmc", "property": "relaxed structure and ground state", "method": {"name": "vdW-DF2", "program": "VASP 6.6.1", "in_general": "The crystal is relaxed with density functional theory in VASP, a plane-wave PAW code, using vdW-DF2, a nonlocal van der Waals functional, with spin. DFT starts from a learned potential's guess (PET-MAD or PET-OMat) where that lies near the starting structure, and from the starting structure too where the guess goes far. A few collinear magnetic orders are tried wherever a moment survives, and the relaxation keeps the starting symmetry unless such an order lowers it. All this is at 0 K, for perfectly ordered crystals, without zero-point energy, spin–orbit coupling or a Hubbard U. VASP gives the energies, forces and stresses, and our own optimiser moves the atoms and the cell, with the stress corrected for the finite cutoff."}, "values": {"volume_Å3_per_atom": 11.93, "density_g_per_cm3": 4.53, "formation_energy_eV_per_atom": -1.42, "band_gap_eV": 0.0, "magnetic_order": "none"}, "structure": {"cell": {"a": 3.047, "c": 23.745}, "sites": [["Al", "2c", "1/3", "2/3", 0.25], ["Ti", "4e", 0, 0, 0.1554], ["Ti", "4f", "1/3", "2/3", 0.0541], ["N", "2a", 0, 0, 0], ["N", "4f", "1/3", "2/3", 0.606]], "relaxed_in": "vdW-DF2", "starting_structure": "a measured one from the Crystallography Open Database", "before_relaxation": {"space_group": "P6_3/mmc", "cell": {"a": 2.991, "c": 23.396}, "sites": [["Al", "2c", "1/3", "2/3", 0.25], ["Ti", "4e", 0, 0, 0.1547], ["Ti", "4f", "1/3", "2/3", 0.0542], ["N", "2a", 0, 0, 0], ["N", "4f", "1/3", "2/3", 0.605]]}}, "measured": ["Measured at an unlisted temperature: a = 2.991 Å and c = 23.396 Å (Rawn et al., Materials Research Bulletin 35, 1785, 2000; COD 1526338). The relaxed volume is 5.3% larger. In the measured cell, the relaxed fractional coordinates put every atom within 0.03 Å of its measured place."], "notes_on_the_results": {"notes": ["Relaxed AlTi₄N₃: space group P6_3/mmc, 16 atoms in the primitive cell, 11.93 Å³ per atom, 4.53 g/cm³", "Neighbours: Al has 6 Ti at 2.85 Å and 6 Al at 3.05 Å [anticuboctahedron]. Ti1 has 3 N at 2.11 Å, 3 Al at 2.85 Å and 9 Ti (3 at 2.98 and 6 at 3.05 Å). Ti2 has 6 N (3 at 2.15 and 3 at 2.18 Å) and 12 Ti (3 at 2.98, 6 at 3.05 and 3 at 3.11 Å) [TiN₆ octahedron]. N1 has 6 Ti at 2.18 Å. N2 has 6 Ti (3 at 2.11 and 3 at 2.15 Å).", "Formation energy: −1.420 eV per atom, from fcc Al (space group Fm-3m), hcp Ti (space group P6_3/mmc) and N₂ molecules.", "Magnetism: no moments. No lower state came from starting with parallel spins.", "Band gap (vdW-DF2): none, as the valence and conduction bands overlap, by at least 0.30 eV. The density of states at the Fermi level, averaged over about 0.1 eV, is 0.18 per eV per atom."]}, "run_times": {"this_calculation": ["VASP, vdW-DF2 single point, 4 runs (16 atoms): from 47 s (36 k-points, spin-polarised, light settings) to 2.5 min (242 k-points, spin-polarised, light settings) on 32 vCPUs (Intel Xeon), summing to 7.3 min.", "The learned potential PET-OMat, finite-difference Hessian to precondition DFT's relaxation (16 atoms): 11 s on 4 vCPUs (Intel Xeon).", "VASP, vdW-DF2 relaxation (16 atoms, 200 k-points, 4 steps): 4.8 min on 32 vCPUs (Intel Xeon).", "VASP, vdW-DF2 single point with band energies (16 atoms, 338 k-points, bands at 366 k-points): 14 min on 32 vCPUs (AMD EPYC).", "Together these used 14 vCPU-hours."]}}